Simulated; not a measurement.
{"formula": "Cs2PuCl6", "space_group": "P-3m1", "property": "orbital make-up of the electronic states", "method": {"name": "r²SCAN+U (U = 1 eV on Pu), with Löwdin's projections of the states", "program": "our DFT code", "known_error": "We haven't tested it with a U on an f shell, and without a U another choice of orbitals often changes a share by 10 to 60% of itself, and typically moves a centre by 0.1 eV, or by 0.3 for an early metal's d and 0.7 for a metal's p."}, "notes": ["Our DFT code projects the states on free atoms' orbitals, made orthogonal by Löwdin's method, and our own script averages over energy, so counts and shares are approximate.", "A shell's centre is the mean energy of the middle 80% of its filled states, over all its element's atoms, and its marks are the means around their 10% and 90% points. Its count includes its share of the bonds, so a formally empty shell has one too.", "Energies are from the valence-band top, and states are counted down to −12 eV, or −17 for Cs 5p, Pu 6d and Cl 3p. A shell may have gaps between its marks, so its centre is a mean and needn't be a level. Weight in a distant band can pull a mark far out, and the centre too.", "The U lowers the filled states of the shell that it acts on and raises the empty ones, so these figures depend on its size.", "In reality the 5f states of Pu are much changed by spin–orbit coupling and by correlation, which are left out, so their figures are only a rough guide.", "The shares of the highest filled and the lowest empty state are means over any states that are degenerate with them. Those within 0.3 eV can differ, since a flatter band nearby can outweigh that state.", "The rest of the states lies in shells that aren't named, such as most elements' outer s, or in no orbital, as between the atoms. Most metals' empty p shells aren't projected on, so their neighbours' counts and shares take in part of that weight.", "The empty d shell of Cs isn't projected on, so the other atoms' shares take in part of that weight.", "The d shell of Pu is wide enough to take in part of the neighbours' states, so its weight in the filled states can be too high.", "These states are calculated without spin–orbit coupling, which would split Cs 5p.", "The remaining notes are on the crystal's structure and ground state.", "r²SCAN+U can choose the wrong magnetic order, or give one to a crystal that really has none."], "caution": "The crystal's structure or ground state is in some doubt; see the notes after the results.", "structure": {"cell": {"a": 7.524, "c": 6.07}, "sites": [["Cs", "2d", "1/3", "2/3", 0.2656], ["Pu", "1a", 0, 0, 0], ["Cl", "6i", 0.1671, 0.8329, 0.7643]], "relaxed_in": "r²SCAN+U (U = 1 eV on Pu)", "starting_structure": "a measured one from the Crystallography Open Database"}, "values": {"filled_shells": {"Cs 5p": {"electrons_per_atom": 6.0, "centre_eV": -6.18, "lower_mark_eV": -6.2, "upper_mark_eV": -6.1}, "Pu 6d": {"electrons_per_atom": 2.3, "centre_eV": null, "lower_mark_eV": null, "upper_mark_eV": -1.7}, "Pu 5f": {"electrons_per_atom": 4.8, "centre_eV": -1.54, "lower_mark_eV": -2.2, "upper_mark_eV": -0.3}, "Cl 3p": {"electrons_per_atom": 5.4, "centre_eV": -1.38, "lower_mark_eV": -2.4, "upper_mark_eV": -0.5}}, "shares_within_0.3_eV_of_the_valence_band_top_percent": {"Cl 3p": 65, "Pu 5f": 33, "the rest": 2}, "shares_within_0.3_eV_of_the_conduction_band_bottom_percent": {"Pu 5f": 86, "Cl 3p": 12, "the rest": 2}, "shares_of_the_highest_filled_state_percent": {"Cl 3p": 60, "Pu 5f": 38, "the rest": 2}, "shares_of_the_lowest_empty_state_percent": {"Pu 5f": 93, "Cl 3p": 6, "the rest": 1}, "other_spins_edge_below_the_valence_band_top_eV": 0.42, "other_spins_edge_above_the_conduction_band_bottom_eV": 1.07, "top_and_bottom_have_opposite_spins": false}, "ground_state": {"method": "r²SCAN+U", "program": "our DFT code", "energy_above_hull_meV_per_atom": 0, "magnetic_order": "ferromagnetic", "kind_of_order_is_decided_in_this_method": false}, "repeats": [{"of": "the analysis of the shells", "report": ["Where the record gives no value, any figure that this repeat has for it isn't a value either.", "Our own script projected VASP's r²SCAN+U states of our DFT code's structure on free atoms' orbitals, made orthogonal by Löwdin's method, so counts and shares are approximate.", "VASP can't search for the lowest filling of the f orbitals, so it was started from the one that our DFT code found, and kept that.", "Filled states per atom, of the shells that this analysis covers, with their centre, and in brackets their mean energies around the 10% and the 90% mark: Cs 5p, 6.0 electrons at −6.20 eV (−6.27 to −6.13); Pu 6d, 2.3 electrons at −4.78 eV (−13.72 to −1.70); Pu 5f, 4.8 electrons at −1.51 eV (−2.16 to −0.30); Cl 3p, 5.4 electrons at −1.40 eV (−2.46 to −0.52).", "Energies are from the valence-band top, and states are counted down to −12 eV, or −17 for Cs 5p, Pu 6d and Cl 3p. A shell may have gaps between its marks, and a little weight in a distant band can pull either one far out. The d shell of Pu is wide enough to take in part of its neighbours' states, so its count can be too high.", "The highest energy at which Cs 5p holds most of the states is −6.10 eV, and the next band begins 3.10 eV above that.", "In reality the 5f states of Pu are much changed by spin–orbit coupling and by correlation, which are left out, so their figures are only a rough guide.", "VASP's U acts on other orbitals than our DFT code's. In our tests on eleven crystals it gave the metal's d states 1 to 9 percentage points more of the valence edge, and in one the lowest empty state was another band's. It put the d states' centre up to 0.4 eV higher in the five where that was compared, and in two of those the anion's p centre 0.3 to 0.6 eV lower."]}, {"of": "the analysis of the band edges", "report": ["Where the record gives no value, any figure that this repeat has for it isn't a value either.", "Our own script projected VASP's r²SCAN+U states of our DFT code's structure on free atoms' orbitals, made orthogonal by Löwdin's method, so counts and shares are approximate.", "VASP can't search for the lowest filling of the f orbitals, so it was started from the one that our DFT code found, and kept that.", "States within 0.3 eV of the valence-band top: 63% Cl 3p and 35% Pu 5f. The highest filled state itself is 60% Cl 3p and 38% Pu 5f.", "States within 0.3 eV of the conduction-band bottom: 87% Pu 5f and 11% Cl 3p. The lowest empty state itself is 93% Pu 5f and 6% Cl 3p.", "The analysis covers only Pu 6d, Pu 5f and Cl 3p, so any other shell, such as the s of Cs and Pu, counts among the other orbitals, however large its part.", "The other spin's edge lies 0.45 eV below the top and 1.09 eV above the bottom. The top and the bottom have the same spin.", "In reality the 5f states of Pu are much changed by spin–orbit coupling and by correlation, which are left out, so their figures are only a rough guide.", "VASP's U acts on other orbitals than our DFT code's. In our tests on eleven crystals it gave the metal's d states 1 to 9 percentage points more of the valence edge, and in one the lowest empty state was another band's. It put the d states' centre up to 0.4 eV higher in the five where that was compared, and in two of those the anion's p centre 0.3 to 0.6 eV lower."]}], "notes_on_the_results": {"notes": ["Part of Pu 6d lies far down, among the s bands, which pull its lower mark down to −13.7 eV, and can pull its centre too, which comes out at −4.78 eV, so neither is given as a value.", "The highest energy at which Cs 5p holds most of the states is −6.08 eV, and the next band begins 3.15 eV above that.", "The remaining notes are on the crystal's structure and ground state.", "The ground state's moments on plutonium are the spins alone, without the orbital moments that spin–orbit coupling brings. The real moments on plutonium, and their order, may be quite different, or they may vanish.", "The magnetic order is undecided, since the lowest states are too close to rank with confidence.", "The gap depends on the order: in r²SCAN+U and on the same k-points, another state, with opposed spins and no net moment, has a gap that is 0.07 eV wider.", "An order of the f orbitals strains the crystal by up to 0.7% and shifts atoms by up to 0.03 Å, which is averaged out in the structure that is given.", "The electrons with a U may settle in several states, and this is the lowest that a search found in this cell."]}, "run_times": {"this_property": ["Our DFT code, r²SCAN+U single point with density of states (9 atoms, 4×4×4 k-mesh, 9×9×9 k-mesh for the density of states, spin-polarised): 32 s on 16 vCPUs (AMD EPYC)."]}}